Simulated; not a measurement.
{"formula": "LaNiIrGe2", "space_group": "I-4m2", "property": "orbital make-up of the electronic states", "method": {"name": "r²SCAN, with Löwdin's projections of the states", "program": "our DFT code", "known_error": "In our tests on 61 crystals, our DFT code and VASP agreed within 0.05 eV on a centre and 1 point on a share nine times in ten, but another choice of orbitals often changes a share by 10 to 60% of itself, and typically moves a centre by 0.1 eV, or by 0.3 for an early metal's d and 0.7 for a metal's p."}, "notes": ["Our DFT code projects the states on free atoms' orbitals, made orthogonal by Löwdin's method, and our own script averages over energy, so counts and shares are approximate.", "A shell's centre is the mean energy of the middle 80% of its filled states, over all its element's atoms, and its marks are the means around their 10% and 90% points. Its count includes its share of the bonds, so a formally empty shell has one too.", "Energies are from the Fermi level, and states are counted down to −12 eV, or −17 for La 5d, Ge 4s and Ge 4p. A shell may have gaps between its marks, so its centre is a mean and needn't be a level. Weight in a distant band can pull a mark far out, and the centre too.", "Densities of states are of both spins, and are converged to about 5%, except beside narrow peaks and in dips. Those at the Fermi level are averaged over about 0.1 eV, so beside a steep edge they take in its tail.", "The rest of the states lies in shells that aren't named, such as most elements' outer s, or in no orbital, as between the atoms. Most metals' empty p shells aren't projected on, so their neighbours' counts and shares take in part of that weight.", "The d shell of La is wide enough to take in part of the neighbours' states, so its weight in the filled states and at the Fermi level can be too high.", "The f shell of La is empty in the free atom, so its count is mixed in from other states, and its weight in the filled states and at the Fermi level depends much on the projection.", "These states are calculated without spin–orbit coupling, which would split Ir 5d.", "The remaining notes are on the crystal's structure and ground state.", "r²SCAN can give a metal moments that are too large, or that the real one lacks, and can choose the wrong order."], "caution": "The crystal's structure or ground state is in some doubt; see the notes after the results.", "structure": {"cell": {"a": 4.155, "c": 10.544}, "sites": [["La", "2a", 0, 0, 0], ["Ni", "2c", 0, 0.5, 0.25], ["Ir", "2d", 0, 0.5, 0.75], ["Ge", "4e", 0, 0, 0.3714]], "relaxed_in": "r²SCAN", "starting_structure": "a calculated one from the Alexandria database"}, "values": {"filled_shells": {"La 5d": {"electrons_per_atom": 2.2, "centre_eV": -2.85, "lower_mark_eV": -8.5, "upper_mark_eV": -0.3}, "La 4f": {"electrons_per_atom": 0.2, "centre_eV": -2.1, "lower_mark_eV": -5.7, "upper_mark_eV": -0.3}, "Ni 3d": {"electrons_per_atom": 8.8, "centre_eV": -2.35, "lower_mark_eV": -3.7, "upper_mark_eV": -1.3}, "Ir 5d": {"electrons_per_atom": 8.1, "centre_eV": -3.25, "lower_mark_eV": -5.4, "upper_mark_eV": -1.2}, "Ge 4s": {"electrons_per_atom": 1.4, "centre_eV": -9.43, "lower_mark_eV": -10.7, "upper_mark_eV": -4.7}, "Ge 4p": {"electrons_per_atom": 2.9, "centre_eV": -3.72, "lower_mark_eV": -6.4, "upper_mark_eV": -1.0}}, "states_at_the_fermi_level_per_eV_per_atom": 0.41, "mean_states_per_eV_per_atom_in_ranges_from_the_fermi_level": {"−1.5 to 0 eV": 0.55, "−0.3 to 0 eV": 0.49, "0 to 0.3 eV": 0.61, "0 to 1.5 eV": 0.47}, "shares_at_the_fermi_level_percent": {"La 5d": 28, "Ge 4p": 22, "Ir 5d": 19, "Ni 3d": 17, "La 4f": 4, "Ge 4s": 3, "the rest": 7}, "states_at_the_fermi_level_per_eV_per_atom_of_its_element": {"La 5d": 0.57, "La 4f": 0.076, "Ni 3d": 0.34, "Ir 5d": 0.39, "Ge 4s": 0.032, "Ge 4p": 0.22}}, "ground_state": {"method": "r²SCAN", "program": "our DFT code", "energy_above_hull_meV_per_atom": 83, "magnetic_order": "ferromagnetic"}, "notes_on_the_results": {"notes": ["Within 1.5 eV of the Fermi level the density of states, per eV and atom and averaged over about 0.1 eV, is highest (0.90) at the lower end of that range. Within 1.5 eV of the Fermi level it is lowest (0.22) at +1.25 eV.", "The remaining notes are on the crystal's structure and ground state.", "The crystal lies 83 meV per atom above another structure of this formula, one built by analogy with a form of CeNiIrGe₂, in space group P4/nmm."]}, "run_times": {"this_property": ["Our DFT code, r²SCAN single point with density of states (5 atoms, 9×9×9 k-mesh, 17×17×17 k-mesh for the density of states, spin-polarised): 56 s on 16 vCPUs (Intel Xeon)."]}}